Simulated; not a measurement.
{"formula": "C4H4ClN3", "space_group": "Cmce", "property": "refractive index and optical absorption", "method": {"name": "r²SCAN+rVV10 by independent particles, moved to HSE06's gap, without excitons, local fields, phonons or spin–orbit coupling", "program": "dft", "known_error": "In our tests on three crystals of molecules or rare-gas atoms the refractive index was 6 to 9% too high, partly because their relaxed cells are denser than the measured ones."}, "notes": ["Local fields, which are strong in a molecule or a molecular ion, would lower the index most along its bonds, and can halve the birefringence.", "The onsets rest on HSE06's gap, which is too narrow in such crystals, and leave out excitons, which lower a real edge and so take back much of that error, or reverse it. In our two tests, that gap lay 0.3 and 0.4 eV above the measured edge of absorption.", "Coordinates of k are in the reciprocal axes of the conventional cell.", "The remaining notes are on the crystal's structure and ground state.", "In a crystal of molecules, the gap in r²SCAN+rVV10 was typically 35 to 45% narrower than by G₀W₀ in our tests."], "structure": {"cell": {"a": 7.454, "b": 8.024, "c": 16.617}, "sites": [["C", "8f", 0, 0.0835, 0.1602], ["C", "8f", 0, 0.1737, 0.9421], ["C", "16g", 0.1593, 0.015, 0.1323], ["H", "16g", 0.1172, 0.1631, 0.5194], ["H", "16g", 0.2119, 0.0652, 0.3489], ["N", "8f", 0, 0.1938, 0.4911], ["N", "16g", 0.1607, 0.1125, 0.9184], ["Cl", "8f", 0, 0.252, 0.225]], "relaxed_in": "r²SCAN+rVV10", "starting_structure": "a measured one from the Crystallography Open Database"}, "values": {"refractive_index_at_long_wavelengths": 1.83, "electronic_permittivity": 3.34, "refractive_index_at_589_nm": 1.88, "refractive_index_at_589_nm_by_polarisation": {"along a": 1.89, "along b": 1.94, "along c": 1.81}, "birefringence_at_long_wavelengths": 0.121, "birefringence_at_589_nm": 0.136, "abbe_number": 19, "onset_of_direct_absorption_at_1_per_μm_eV": 3.52, "onset_above_band_gap_eV": 0.13, "onset_of_direct_absorption_at_10_per_μm_eV": 3.94, "direct_absorption_at_589_nm_per_μm": 0, "efficiency_of_an_ideal_solar_cell_0.5_μm_thick_by_direct_absorption_percent": 1.2}, "ground_state": {"method": "r²SCAN+rVV10", "program": "dft", "energy_above_hull_meV_per_atom": 263, "magnetic_order": "none"}, "notes_on_the_results": {"notes": ["Every transition is moved up by 0.83 eV, which makes the least direct gap 3.39 eV, as in HSE06. That is also its band gap.", "The transition across r²SCAN+rVV10's least direct gap, at the zone-boundary point k = (0, 1, 0), is forbidden or nearly so: its Kane energy 2|p|²/m is under 0.01 eV. The first transition at that point whose mean Kane energy is 1 eV or more lies 1.19 eV higher.", "Some polarisation reaches 1 per μm at 3.49 eV, and each has done so by 4.21 eV. But they don't all reach it at once until 4.37 eV. By axis, it is first reached at 3.49 eV along a, 4.21 eV along b and 3.97 eV along c.", "Up to 10 eV, the mean ε₂, smoothed by 0.1 eV, has 6 peaks, of which the lowest in energy and the most prominent are 1.3 at 4.4 eV, 4.1 at 5.2 eV, 1.7 at 7.2 eV and 2.6 at 8.8 eV.", "The remaining notes are on the crystal's structure and ground state.", "Its volume ends 7% smaller than in the measured structure from which it began. The calculation leaves out thermal and zero-point expansion.", "Another structure of this formula, a measured one (COD 2233704) in space group P2_1/c, made of separate C₄H₄N₃Cl molecules whose atoms are bonded differently, lies 16 meV per atom below the crystal."]}, "run_times": {"this_property": ["HSE06 single point with band energies (48 atoms, 18 k-points, bands at 5 k-points): 28 s on 16 vCPUs (AMD EPYC).", "r²SCAN+rVV10 single point with independent-particle optics (48 atoms, 32 k-points, 16-point k-mesh for the optics, 203 bands, k·p interpolation between the k-points): 31 s on 16 vCPUs (Intel Xeon).", "r²SCAN+rVV10 single point with independent-particle optics (48 atoms, 32 k-points, 1 k-point for the optics, 68 empty bands): 28 s on 16 vCPUs (Intel Xeon).", "Together these used 23 vCPU-minutes."]}}